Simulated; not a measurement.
{"formula": "Zn2InTaN4", "space_group": "Pmn2_1", "property": "piezoelectric response", "method": {"name": "r²SCAN, from the Berry phases and stresses of strained cells, the Born charges and the vibrations at Γ, at 0 K", "program": "dft", "known_error": "In our tests of r²SCAN on three crystals like wurtzite, d₃₃ was 2 to 20% from the measured one, and a soft crystal's coefficients, or those whose electrons' and atoms' parts largely cancel, can be much further off."}, "notes": ["The coefficients are the independent ones of one domain, in Voigt's notation, with x along a and y in the plane of a and b. e is for a held strain, and d for a free crystal. Both change sign in the inverted crystal.", "The values leave out spin–orbit coupling.", "The remaining notes are on the crystal's structure and ground state.", "The gap in r²SCAN is typically 20 to 30% too narrow, by our tests."], "values": {"largest_longitudinal_e_C_per_m2": 0.84, "largest_longitudinal_d_pC_per_N": 5.6, "largest_shear_d_pC_per_N": 7.6, "size_of_hydrostatic_d_pC_per_N": 0.5, "largest_longitudinal_g_mV_m_per_N": 46.1, "largest_thickness_coupling_k2_percent": 2.4, "largest_shear_thickness_coupling_k2_percent": 3.4, "largest_clamped_film_e31f_C_per_m2": 0.72, "largest_harvesting_figure_GPa": 4.3, "e_C_per_m2": {"e15": -0.17, "e24": -0.3, "e31": -0.33, "e32": -0.33, "e33": 0.84}, "d_pC_per_N": {"d15": -3.0, "d24": -5.4, "d31": -2.5, "d32": -2.6, "d33": 5.6}, "elastic_constants_GPa": {"C11": 258, "C12": 124, "C13": 113, "C22": 233, "C23": 105, "C33": 249, "C44": 55.8, "C55": 57.4, "C66": 63.1}}, "structure": {"cell": {"a": 6.777, "b": 5.769, "c": 5.419}, "sites": [["Zn", "4b", 0.249, 0.1678, 0], ["In", "2a", 0, 0.3282, 0.4992], ["Ta", "2a", 0, 0.6768, 0.0015], ["N", "2a", 0, 0.3522, 0.8986], ["N", "2a", 0, 0.6815, 0.3596], ["N", "4b", 0.2342, 0.8355, 0.8777]], "relaxed_in": "r²SCAN", "starting_structure": "a calculated one from the Alexandria database"}, "ground_state": {"method": "r²SCAN", "program": "dft", "energy_above_hull_meV_per_atom": 0, "magnetic_order": "none"}, "notes_on_the_results": {"notes": ["The longitudinal e is largest in size along c, at +0.84 C/m². Of that, −1.14 comes from the electrons with the atoms held, and +1.98 from the atoms' shifts.", "A plate's most nearly longitudinal thickness vibration has a coupling k² of up to 2.4%, with the plate's normal along c. Along it, the static permittivity with the cell held is 13.1, and the stiffness against stretching is 249 GPa. A shear thickness vibration's k² is up to 3.4%, with the normal along (x, y, z) = (0.00, 0.54, 0.84). Its motion is along (x, y, z) = (0.00, 0.87, −0.49), with an e of 0.50 C/m² in size and a stiffness at zero field of 65.5 GPa. The static permittivity along that normal is 12.5.", "In a film that its substrate holds in the plane, the transverse coefficient e₃₁,f, which is the charge on its faces for a stretch in the plane, is up to 0.72 C/m² in size, with the film's normal along c. With that normal, e₃₁,f is −0.72 C/m² for a stretch along (x, y, z) = (1.00, 0.00, 0.00), against −0.69 for one across that. Of the −0.72, +1.10 comes from the electrons with the atoms held, and −1.82 from the atoms' shifts. The harvesting figure e₃₁,f²/ε is up to 4.3 GPa, with the normal along c, where the film's relative permittivity is 13.4.", "In size, the largest longitudinal d is 5.6 pC/N, along c. The largest voltage coefficient g of a plate with electrodes on its faces, which is d over the free crystal's permittivity, both along its normal, is 46.1 mV m/N, along c. The largest shear coefficient of any cut is 7.6 pC/N in size, with the field along (x, y, z) = (0.00, 0.52, 0.85), and the shear in a plane that contains the field. The hydrostatic coefficient, which is the polarisation that an equal pressure on all sides gives, is 0.5 pC/N in size. For a field along the polar axis, in whichever sense gives the larger result, the least of the three principal strain coefficients is −2.6 pC/N."]}, "run_times": {"this_property": ["r²SCAN DFPT Γ-point phonons, permittivity and Born charges with their ground state (16 atoms, 72 k-points, further k-points of its own for the field's response): 72 s on 16 vCPUs (Intel Xeon).", "r²SCAN single point with Berry-phase polarisation, 7 runs (16 atoms, 100 k-points): 22 to 28 s each on 4 vCPUs (Intel Xeon), summing to 2.9 min.", "Together these used 31 vCPU-minutes."]}}